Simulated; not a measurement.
{"formula": "La3FeAlS7", "space_group": "P6_3", "property": "magnetic ordering temperature, exchange couplings and magnons", "method": {"name": "r²SCAN linear response, with a classical Monte Carlo", "program": "The DFT code and UppASD 6.0.2"}, "notes": ["These values belong to the calculated collinear order, which may well not be the real one, and another order would have others.", "The spins are turned slightly, with all the electrons free to relax, and the energy is mapped on E = −Σ J e·e over pairs of unit vectors, so a positive J favours parallel spins.", "The magnons are from linear spin-wave theory without anisotropy.", "The Curie–Weiss temperature is much rougher than an ordering temperature, and can have the wrong sign where couplings compete.", "A coupling's neighbours are the number of such pairs that an atom of its first site has, on average.", "With the same couplings, quantum spins S would have mean-field and Curie–Weiss temperatures (S + 1)/S times as large as these classical ones.", "The remaining notes are on the crystal's structure and ground state.", "r²SCAN can choose the wrong magnetic order, or give one to a crystal that really has none."], "caution": "Some of these results are doubtful; see the notes after them.", "values": {"neel_temperature_K": null, "mean_field_temperature_K": 310, "curie_weiss_temperature_K": -313, "model_keeps_the_order": true, "magnon_bandwidth_meV": 41, "fastest_magnon_speed_km_per_s": 20, "slowest_magnon_speed_km_per_s": 0.84, "mean_spins_with_what_they_induce_μB": {"Fe": 3.9}, "chief_couplings": [{"pair": "Fe–Fe", "distance_Å": 3.05, "neighbours": 2, "spins": "opposed", "J_meV": -39.9}, {"pair": "Fe–Fe", "distance_Å": 6.09, "neighbours": 2, "spins": "parallel", "J_meV": -0.14}, {"pair": "Fe–Fe", "distance_Å": 9.14, "neighbours": 2, "spins": "opposed", "J_meV": -0.37}, {"pair": "Fe–Fe", "distance_Å": 10.64, "neighbours": 12, "spins": "opposed", "J_meV": -0.02}]}, "structure": {"cell": {"a": 10.192, "c": 6.09}, "sites": [["La", "6c", 0.1407, 0.3738, 0], ["Fe", "2a", 0, 0, 0.2925], ["Al", "2b", "1/3", "2/3", 0.421], ["S", "2b", "1/3", "2/3", 0.7849], ["S", "6c", 0.0872, 0.2284, 0.5486], ["S", "6c", 0.1014, 0.5815, 0.2765]], "relaxed_in": "r²SCAN", "starting_structure": "a calculated one from the Materials Project"}, "ground_state": {"method": "r²SCAN", "program": "dft", "energy_above_hull_meV_per_atom": 0, "magnetic_order": "antiferromagnetic", "kind_of_order_is_decided_in_this_method": false}, "notes_on_the_results": {"notes": ["In this calculation it is an insulator.", "All of one atom's couplings add up to: Fe +80.1 meV. In such a sum each counts as positive where it favours this order. The model fades them out between 7 and 14 Å, and each sum is of the faded ones, though the chief couplings are given whole. In the model, parallel spins lie 80 meV per spin above this order, with the structure held.", "In the model this order is stable against every small turn, so no spiral, canting or other order lies lower.", "In a classical Monte Carlo (UppASD) it orders at 15 K, against 310 K in mean field. Its couplings of over a twentieth of the strongest join the spins only into chains. The Monte Carlo's figure then rests on what little holds the order together, and on the shape of the sample that was simulated, so it isn't given as a value. Whether and where the real crystal orders would also depend on quantum fluctuations and on the anisotropy, which is left out.", "The response is on a k-mesh of 72 points, with a smearing of 0.05 eV.", "For Cr, Mn, Fe and Ni, r²SCAN's couplings are usually too strong (judging by Alaei et al., arXiv:2504.15764). Classical spins order too low, which partly hides that in the temperature.", "The remaining notes are on the crystal's structure and ground state.", "The magnetic order is undecided, since the states that were compared may fill their orbitals differently.", "A distortion to a lower symmetry strains the crystal by up to 0.6% and shifts atoms by up to 0.04 Å, which is averaged out in the structure that is given.", "Without a U, the gap in r²SCAN of a compound with moments on an open d shell can be several times too narrow."]}, "run_times": {"this_property": ["r²SCAN single point (24 atoms, 36 k-points, spin-polarised, light settings): 42 s on 16 vCPUs (AMD EPYC).", "r²SCAN single point with exchange couplings (24 atoms, 72 k-points, spin-polarised): 13 min on 16 vCPUs (Intel Xeon).", "UppASD, classical Heisenberg Monte Carlo temperature scan with the model's ground state and spin waves (2 spins and 50 couplings per cell, supercells of some thousands of spins): 2.1 min on 2 vCPUs (AMD EPYC).", "Together these used 3.8 vCPU-hours."]}}